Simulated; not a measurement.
{"film": "amorphous In–Ga–Zn oxide (In:Ga:Zn = 4:1:1)", "defect": "an oxygen vacancy", "series": "Oxygen vacancies in amorphous In–Ga–Zn oxide (In:Ga:Zn = 4:1:1), from site to site", "method": "Plane-wave PAW DFT in our DFT code, at the one k-point (¼, ¼, ¼) and at the film's own fixed lattice. r²SCAN found the structures, with the middle of a smooth cutoff at 330 eV in the searches and then at 540 eV. HSE06, DD-PBE0 and HISS are single points at those structures, at 510 eV. DD-PBE0 has 1/ε∞ = 0.257 of exact exchange, by the film's calculated ε∞, and HISS is a double range-separated hybrid. An even number of electrons was relaxed without spin, and then tested for a lower magnetic state in r²SCAN, but in the hybrids only at saddles with a narrow gap. \"HSE06, relaxed\" is no single point, but has each structure converged again in HSE06. At each charge DFT relaxed starting structures about the site, and for a full shell that stayed there a learned potential proposed more. The lowest form at the site was taken, which needn't be the lowest in the cell. Where hops were searched, it then settled, step by step, into any lower minimum that it reaches with its electrons kept, either over less than 0.2 eV or, if that minimum is no hop away, by a way no higher than its lowest hop. Values are for the settled form unless they say otherwise. A vacancy lies at that O site of the perfect film which is left over when all O are matched to those by the least movement, so it can move while trapped electrons stay on some of the same metals. An ionised one often settles at another site, and its main level then includes that move. Annealing, which wasn't done, would let an ionised one find lower sites and the glass close up further about it, and so raise its levels. A formation energy has the Fermi level at the conduction edge, counts O from ½O₂ and H from ½H₂ at rest, and has Kumagai and Oba's correction for a charge's images. A level (q/q′) is the Fermi level at which those charges tie. Levels are counted from the same method's conduction edge in the perfect cell, with its atoms at rest, so a negative one is in the gap and a positive one in the band. That edge is at Γ, from a 2×2×2 mesh. Electrons that spread over more than a quarter of the atoms are the band's, and give no value. Atoms' shares and charges, lengths and harmonic wavenumbers are r²SCAN's. A free energy adds the ideal gas and three modes for each atom that comes or goes, and no other change in the film's vibrations or edges. To see whether the glass itself had relaxed, each full shell's form was undone, with any missing O put back in the best of up to 25 holes. A form one hop away wasn't, and may include such a gain. It's the end of one of the lowest few hops, and others may end lower. In, Ga and Zn count as bonded to O within 2.65, 2.35 and 2.5 Å, and to H within 2.45, 2.2 and 2.25. A bond to O is broken or made if it passes that by 0.15 Å on both sides. Coordinates are in Å from the O, the vacant site, the H or the middle of two H.", "film's_making": "The film is modelled by 7 cubic, periodic and stoichiometric cells of 174 atoms, with no surface and no hydrogen of their own. A learned potential cooled each from a melt, at 10 K/ps from 1,900 to 700 K, at no pressure. 1 more of this film's cells was dropped for beginning to crystallise. r²SCAN relaxed the cells to zero pressure, though a cube keeps a shear stress of about 1 GPa, and aged them: it put a vacancy (neutral, and +2) or a proton at each O, or a hydride beside each metal atom, relaxed, undid that and relaxed again, and kept any form that was over 0.04 eV lower with no O–O or metal–metal bond. A wider search can still find lower ones. A sputtered or ALD film isn't made so, and its structure may differ.", "known_errors": "At 34 sites r²SCAN's search was repeated with twice the effort and another seed. Of their 60 forms, 49 kept their energy within 0.05 eV. Seven came out lower, by up to 0.4 eV (about 30% of r²SCAN's gap), and four higher, by up to 0.75. Forms in five compositions were relaxed again in cells eight times as large, in r²SCAN at the lower cutoff and with no new search. Some bare vacancies then gave their electrons to the band, and fell by 0.4 to 1.5 eV (30% of r²SCAN's gap or more), so the small cell can hold forms that a film wouldn't. They were all three neutral ones whose filled level lay within 0.3 eV of the conduction edge, three of 13 from there to 0.7, and seven of nine at +1 within 0.6, but none of 13 deeper forms. With electrons kept at the defect, 39 levels moved by 0.05 eV (root mean square; 4% of that gap), and 81 formation energies by 0.06, but 20 others, in which more than five atoms move over 0.5 Å, by 0.18 (15%). At the same structures, 16 r²SCAN levels differed in VASP by 0.04 eV, and 40 formation energies by 0.07 (root mean squares; 3 and 5% of the gap). From each method's conduction edge, 29 levels lay on average 0.57 eV higher in r²SCAN than in the RPA with G₀W₀'s edge, and 0.40 higher in HSE06 (19 and 14% of G₀W₀'s gap). DD-PBE0's and HISS's differed from the RPA's by 2 and 5% of it (root mean squares), though their gaps are 17% wider. Where the ionised vacancy barely stays at its site, how far it settles depends on the search. ", "lab_check": "We found no measured thermodynamic level or formation energy of this defect in an amorphous film, so those and their trends with composition are unchecked. In crystalline ZnO, each method makes the vacancy deep, with no stable +1 charge, as is observed. Its filled level's depth there was 32% (1.0 eV) less than its absorption peak's energy in HSE06, which misses our bar of 0.8 eV, and 9 to 11% less in DD-PBE0 and HISS. With no bar set, 53 neutral vacancies' filled levels in amorphous InGaZnO₄ were compared with the mean optical depths of states in two sorts of transistor, which were put down to vacancies only by comparison with DFT. On average HSE06's were 17 and 31% too shallow, DD-PBE0's 36 and 13% too deep, and HISS's within 15%. HSE06's gap of amorphous InGaZnO₄ is 21% under measured ones, and DD-PBE0's and HISS's are 8 to 9% over.", "cell": {"atoms": "In48 Ga12 Zn12 O102", "side_Å": 13.05, "film's_density_g/cm³": 6.37}, "site": "cell 4, site 98 (In3Zn), an O that was chosen at random, apart from its cell's others", "that_O_in_the_perfect_film": {"its_metals_(and_how_many_O_each_has)": "Zn at 2.02 Å (4 O), In at 2.09 Å (5 O), In at 2.15 Å (6 O), In at 2.25 Å (6 O)", "Bader_charge_e": -1.29, "electron's_potential_energy_over_the_mean_at_O_eV": -0.07, "atoms_within_3.5_Å_xyz": "O 0.00 0.00 0.00; Zn 1.03 -1.47 0.93; In 1.27 1.22 -1.13; In -1.82 -0.72 -0.89; In -0.81 1.68 1.25; O -2.57 0.99 0.28; O 1.01 1.21 2.32; O -0.60 -1.91 -2.15; O 0.29 2.97 -0.03; O -2.11 -1.66 1.35; O 1.37 -2.77 -0.45; Zn 1.45 -1.83 -2.21; O 2.59 -0.26 -1.90; O 3.03 -0.83 1.10; O 2.77 1.82 0.24; O 0.52 -1.78 2.77; O 0.37 1.78 -2.88; Ga 2.78 0.88 1.89"}, "cell's_gap_eV": {"r²SCAN": 1.27, "HSE06": 2.29, "DD-PBE0": 3.04, "HISS": 3.21, "HSE06, relaxed": 2.35}, "calculated_static_permittivity_in_the_correction": 14.0, "charges": [{"charge": "+2", "starting_structures": "29, of which 4 went to another place or bonding", "film's_change": {"furthest_move": "O by 0.63 Å", "move_over_0.5_Å": "2 O and 1 Zn", "bonds_broken": "1 Zn–O", "bonds_made": "1 In–O and 1 Zn–O"}, "atoms_within_3.5_Å_xyz": "O -2.03 1.01 -0.05; In -1.95 -0.79 -1.06; O 0.90 0.86 2.04; In -0.78 1.89 1.33; In 1.49 1.51 -1.30; Zn 1.27 -1.85 1.13; O -1.94 -1.64 1.26; O -0.58 -1.82 -2.17; O 0.39 2.98 -0.04; O 2.51 -0.22 -1.85; O 1.37 -2.80 -0.47; Zn 1.47 -1.82 -2.20; O 3.05 -0.90 1.10; O 2.84 1.80 0.26; Ga 2.76 0.82 1.86; O 0.30 1.84 -2.92; O 0.58 -1.87 2.86", "formation_energy_eV": {"r²SCAN": 3.26, "HSE06": 3.27, "DD-PBE0": 3.95, "HISS": 4.23, "HSE06, relaxed": 3.32}, "of_which_the_images'_correction_in_r²SCAN_eV": 0.34, "a_lower_form_one_hop_away": {"hop": "the vacancy moves", "barrier_in_r²SCAN_eV": 0.87, "formation_energy_eV": {"r²SCAN": 1.98, "HSE06": 2.1, "DD-PBE0": 2.77, "HISS": 3.09, "HSE06, relaxed": 2.12}}}, {"charge": "+1", "starting_structures": "4, of which 2 gave electrons to the conduction band", "trapped_electrons": {"of_the_highest_filled_level": "In with 4 O has 23% (and gains 0.39 e), In with 5 O has 6% (and gains 0.13 e)", "closest_of_those_metals": "In–In at 3.59 Å, against 3.66 in the perfect film"}, "film's_change": {"furthest_move": "O by 0.60 Å", "move_over_0.5_Å": "1 O", "bonds_broken": "1 Zn–O", "bonds_made": "1 Zn–O"}, "trapped_electrons'_Kohn–Sham_level_eV": {"r²SCAN": -0.13, "HSE06": -0.5, "DD-PBE0": -1.17, "HISS": -0.95, "HSE06, relaxed": -0.62}, "formation_energy_eV": {"r²SCAN": 3.69, "HSE06": 3.61, "DD-PBE0": 3.97, "HISS": 4.33, "HSE06, relaxed": 3.64}, "of_which_the_images'_correction_in_r²SCAN_eV": 0.1}, {"charge": "0", "starting_structures": "32, of which 6 gave electrons to the conduction band", "trapped_electrons": {"of_the_highest_filled_level": "In with 4 O has 22% (and gains 0.74 e), In with 5 O has 9% (and gains 0.28 e)", "closest_of_those_metals": "In–In at 3.16 Å, against 3.66 in the perfect film"}, "film's_change": {"furthest_move": "In by 0.42 Å"}, "atoms_within_3.5_Å_xyz": "In 1.00 0.91 -1.01; In -1.73 -0.69 -0.91; Zn 1.18 -1.63 1.05; In -0.86 1.83 1.32; O 0.91 0.99 2.18; O -2.45 0.99 0.25; O -2.04 -1.62 1.36; O -0.56 -1.99 -2.12; O 0.22 3.04 0.01; O 1.40 -2.76 -0.44; O 2.67 1.80 0.17; O 2.60 -0.28 -1.89; Zn 1.50 -1.86 -2.23; O 3.05 -0.84 1.09; O 0.40 1.74 -2.83; O 0.54 -1.84 2.81; Ga 2.75 0.89 1.83", "trapped_electrons'_Kohn–Sham_level_eV": {"r²SCAN": -0.29, "HSE06": -0.76, "DD-PBE0": -1.44, "HISS": -1.2, "HSE06, relaxed": -0.83}, "formation_energy_eV": {"r²SCAN": 3.78, "HSE06": 3.54, "DD-PBE0": 3.58, "HISS": 4.03, "HSE06, relaxed": 3.54}}], "level_(+2/0)_from_the_conduction_edge_eV": {"r²SCAN": 0.26, "HSE06": 0.14, "DD-PBE0": -0.18, "HISS": -0.1, "HSE06, relaxed": 0.11}, "that_level_with_the_lower_forms_one_hop_away_eV": {"r²SCAN": 0.9, "HSE06": 0.72, "DD-PBE0": 0.4, "HISS": 0.47, "HSE06, relaxed": 0.71}, "stable_charge_at_the_conduction_edge,_before_any_hop": {"r²SCAN": "+2", "HSE06": "+2", "DD-PBE0": "0", "HISS": "0", "HSE06, relaxed": "+2"}, "those_methods_agree_on_it": false, "levels_with_every_charge_at_the_chosen_site_eV": {"(+2/+1)": {"r²SCAN": 0.43, "HSE06": 0.34, "DD-PBE0": 0.02, "HISS": 0.1, "HSE06, relaxed": 0.32}, "(+1/0)": {"r²SCAN": 0.09, "HSE06": -0.07, "DD-PBE0": -0.39, "HISS": -0.3, "HSE06, relaxed": -0.1}}, "correlation_energy_U_there,_the_second_electron's_level_less_the_first's_eV": {"r²SCAN": -0.34, "HSE06": -0.41, "DD-PBE0": -0.41, "HISS": -0.4, "HSE06, relaxed": -0.42}, "repeats": [{"method": "Exact exchange with RPA correlation in our DFT code, on r²SCAN's orbitals, with a screening cutoff of 200 eV and at the same k-point and structures. The program warns of so coarse a mesh, but in one InGaZnO₄ cell a 2×2×2 one moved a level and two barriers by under 0.01 eV (about 1% of a barrier). The gap and the edge are G₀W₀'s, on r²SCAN, with a 2×2×2 mesh and a screening cutoff of 100 eV, and the images' correction is r²SCAN's.", "cell's_gap_eV": 2.52, "level_(+2/0)_from_the_conduction_edge_eV": -0.16}], "notes": ["At charge +1, in r²SCAN and HSE06, the highest filled level lies over the conduction edge or within 0.6 eV of it, so in a larger cell the band may take its electrons.", "At charge 0, in r²SCAN, the highest filled level lies over the conduction edge or within 0.3 eV of it, so in a larger cell the band may take its electrons.", "In DD-PBE0 and HISS, the other charge is the stable one after that hop."], "note_on_the_runs": "A run of rough relaxations has up to four, with the time of all and the steps of the longest.", "run_times": ["rough r²SCAN relaxations of a search, in our DFT code, 36 runs (173 to 174 atoms): 46 to 730 s each on 8 vCPUs (AMD EPYC).", "relaxations with a learned potential, and not DFT, 2 runs (173 atoms): 7 to 9 s each on one shared H100.", "r²SCAN relaxation and single point, in our DFT code, 3 runs (173 atoms): 223 to 455 s each on 8 vCPUs (AMD EPYC).", "single points in HSE06, DD-PBE0, HISS, with the search for lower states, in our DFT code, 4 runs (173 to 174 atoms): 40 to 99 s each on one H200.", "HSE06 relaxation and single point, in our DFT code, 4 runs (173 to 174 atoms): 21 to 48 s each on one H200.", "rough r²SCAN relaxations of a search, in our DFT code (173 atoms): 340 s on 4 vCPUs (AMD EPYC).", "the molecule O₂ in each method, in our DFT code (2 atoms): 58 s on one H200.", "r²SCAN force constants by finite differences, in our DFT code (174 atoms): 224 s on 8 vCPUs (AMD EPYC).", "single point with r²SCAN, then GW, in our DFT code (174 atoms): 38 s on one H200.", "single point with r²SCAN, then the RPA, in our DFT code, 2 runs (173 atoms): 96 to 98 s each on one H200.", "r²SCAN relaxation and single point, in our DFT code (174 atoms): 15 s on one H200.", "single points in r²SCAN, HSE06, DD-PBE0, HISS, with the search for lower states, in our DFT code (174 atoms): 136 s on one H200.", "single points in HSE06, with the search for lower states, in our DFT code (174 atoms): 38 s on one H200."]}